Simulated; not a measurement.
{"formula": "SrYMg2Au4", "space_group": "R-3m", "property": "relaxed structure and formation energy", "method": {"name": "r²SCAN", "program": "our DFT code", "known_error": "On alloys and other crystals with few anions or none in our tests, it missed measured formation enthalpies by 0.05 eV per atom and volumes by 1.5% on average. Its competing phases and elements may have used any of our builds. Put on one zero, their energies agreed within 0.13 meV per atom in nine of ten, but about one magnetic run in fifty ended in another state."}, "notes": ["A learned potential took the relaxation's first steps, and DFT finished it. No distortion of lower symmetry was looked for, except any that an order of spins or orbitals brings, so the crystal may be unstable against one.", "The values with spin–orbit coupling rest on a further run, with no atom moved. All the others leave it out. In our tests on six compounds, our DFT code and VASP differed by 0.01 eV per atom on average in the coupling's effect on the formation energy.", "The hull is built from a list of measured and predicted phases of these elements, in the same method. Most of those were relaxed by a learned potential and then loosely by DFT, which in a few left the potential's cell as it was.", "In our tests the cohesive energies of 22 transition metals missed by 0.4 eV per atom on average, and a compound carries its elements' errors in proportion.", "The states at the Fermi level are averaged over about 0.1 eV.", "A label such as Au1 counts that element's sites, in the structure's order.", "Our list of phases has no other structure of this formula, so none was compared."], "structure": {"cell": {"a": 4.674, "c": 28.902}, "sites": [["Sr", "3a", 0, 0, 0], ["Y", "3b", 0, 0, 0.5], ["Mg", "6c", 0, 0, 0.2432], ["Au", "6c", 0, 0, 0.1147], ["Au", "6c", 0, 0, 0.3989]], "relaxed_in": "r²SCAN", "before_relaxation": {"source": "a calculated one from the Alexandria database", "space_group": "R-3m", "cell": {"a": 4.733, "c": 28.696}, "sites": [["Sr", "3a", 0, 0, 0], ["Y", "3b", 0, 0, 0.5], ["Mg", "6c", 0, 0, 0.2428], ["Au", "6c", 0, 0, 0.1171], ["Au", "6c", 0, 0, 0.3971]]}}, "values": {"formation_energy_eV_per_atom": -0.73, "energy_above_hull_meV_per_atom": 42, "cohesive_energy_eV_per_atom": 3.61, "band_gap_eV": 0.0, "states_at_fermi_level_per_eV_per_atom": 0.5, "unenhanced_sommerfeld_coefficient_mJ_per_K2_per_mol_of_atoms": 1.19, "density_g_per_cm3": 9.23, "volume_Å3_per_atom": 22.79, "magnetic_order": "none", "formation_energy_with_spin_orbit_eV_per_atom": -0.746, "band_gap_with_spin_orbit_eV": 0.0, "states_at_fermi_level_with_spin_orbit_per_eV_per_atom": 0.42, "dimensions_of_bonding": 3, "is_polar": false, "nearest_neighbours_Å": {"Mg–Au": 2.79, "Y–Au": 2.92, "Sr–Au": 3.3}, "neighbours": {"Sr": "8 Au (6 at 3.30 and 2 at 3.32 Å) and 6 Mg at 3.75 Å", "Y": "8 Au (2 at 2.92 and 6 at 3.09 Å) and 6 Mg at 3.49 Å", "Mg": "6 Au at 2.79 Å, 3 Y at 3.49 Å and 3 Sr at 3.75 Å [1 more Au at 3.71 Å]", "Au1": "3 Mg at 2.79 Å, 3 Au at 3.05 Å, 3 Y at 3.09 Å and 1 Sr at 3.32 Å", "Au2": "3 Mg at 2.79 Å, 1 Y at 2.92 Å, 3 Au at 3.05 Å and 3 Sr at 3.30 Å"}, "lowest_mixture_of_other_formulas": [{"formula": "SrMgAu2", "space_group": "Pnma", "share_of_atoms": 0.5, "formation_energy_eV_per_atom": -0.725, "structure_is_by_analogy": true}, {"formula": "YMgAu2", "space_group": "P6_3/mmc", "share_of_atoms": 0.5, "formation_energy_eV_per_atom": -0.819, "structure_is_from": "OQMD"}], "energy_above_that_mixture_meV_per_atom": 42}, "notes_on_the_results": {"notes": ["The formation energy is relative to fcc Sr (ferromagnetic in r²SCAN, unlike the real metal; the moments lower that metal by about 8 meV per Sr atom), hcp Y (ferromagnetic in r²SCAN, unlike the real metal; the moments lower that metal by about 40 meV per Y atom), hcp Mg and fcc Au.", "No lower state came from starting with parallel spins."]}, "run_times": {"relaxation_and_ground_state": ["The learned potential PET-MAD, first guess at the structure, which DFT may not use (8 atoms): 14 s on 4 vCPUs (AMD EPYC).", "Our DFT code, r²SCAN single point, 5 runs (8 atoms): from 9 s (50 k-points, spin-polarised) to 24 s (578 k-points) on 4 vCPUs (Intel Xeon), summing to 80 s.", "Our DFT code, r²SCAN relaxation (8 atoms, 256 k-points, 5 steps): 12 s on 16 vCPUs (Intel Xeon).", "Our DFT code, r²SCAN single point with band energies (8 atoms, 338 k-points, bands at 154 k-points): 28 s on 16 vCPUs (Intel Xeon).", "Our DFT code, r²SCAN single point with density of states (8 atoms, 100 k-points, 800-point k-mesh for the density of states): 20 s on 4 vCPUs (Intel Xeon).", "Our DFT code, r²SCAN+SOC single point with density of states (8 atoms, 100 k-points, 800-point k-mesh for the density of states): 16 s on 16 vCPUs (Intel Xeon).", "Together these used 23 vCPU-minutes."]}}